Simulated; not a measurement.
{"formula": "Rh2VGe", "space_group": "Pmmn", "property": "magnetic ground state among collinear orders", "method": {"name": "r²SCAN", "program": "dft", "known_error": "On metals of V to Ni other than oxides and halides in our tests, it told rightly whether a magnet has a net moment or is an antiferromagnet in 82 of 96, made strong magnets' net moments 14% too large on average, and gave moments to 13 of 22 that have no magnetic order. Its competing phases and elements may have used any of our builds. Put on one zero, their energies agreed within 0.13 meV per atom in nine of ten, but about one magnetic run in fifty ended in another state."}, "notes": ["The moments are spins alone, and a site's is that within a sphere whose radius is about 0.4 of its atom's shortest bond.", "Plain r²SCAN's moments in the antiferromagnetic metals that we tested were about right where the measured ones are large, but 1 to 2 μB too high where those are about 2 μB or less. Plain r²SCAN also gives moments, small or large, to many metals that have no magnetic order."], "caution": "Some of these results are doubtful; see the notes after them.", "values": {"magnetic_order": "antiferromagnetic", "kind_of_order_is_decided_in_this_method": true, "net_moment_μB_per_formula_unit": 0.0, "site_moments_μB": {"V": [1.23, -1.23]}, "list_of_orders": [{"order": "the ground state's order (spins opposed in half of the V–V pairs at 3.86 Å, all at 4.41 Å, all at 4.54 Å, half at 4.57 Å and all at 5.46 Å)", "energy_meV_per_magnetic_atom": -16.0}, {"order": "spins opposed in half of the V–V pairs at 3.86 Å, all at 4.41 Å, none at 4.54 Å, half at 4.57 Å and none at 5.46 Å", "energy_meV_per_magnetic_atom": -2.8}, {"order": "parallel spins", "energy_meV_per_magnetic_atom": 0}, {"order": "spins opposed in all of the V–V pairs at 3.86 Å, none at 4.41 Å, none at 4.54 Å, all at 4.57 Å and none at 5.46 Å", "energy_meV_per_magnetic_atom": 3.4}]}, "structure": {"origin_choice": 2, "cell": {"a": 4.424, "b": 5.458, "c": 4.537}, "sites": [["Rh", "4e", 0.25, 0.4997, 0.1905], ["V", "2a", 0.25, 0.25, 0.6766], ["Ge", "2b", 0.25, 0.75, 0.6917]], "relaxed_in": "r²SCAN", "starting_structure": "a calculated one from the Alexandria database"}, "ground_state": {"method": "r²SCAN", "program": "dft", "energy_above_hull_meV_per_atom": 57}, "notes_on_the_results": {"notes": ["By their coarse meshes of k-points, the list's energies can be several meV off.", "The crystal lies 57 meV per atom above another structure of this formula, one built by analogy in space group I4/mmm.", "Spins are opposed in half of the V–V pairs at 3.86 Å and in all at 4.42 Å. The spins form (111) layers 1.0 to 1.8 Å apart, two up and two down.", "This is the lowest state found from 11 collinear starts. The list's distances and energies, per V, are from rougher runs with fewer k-points, on the structure relaxed from parallel spins. With the two compared states relaxed and with the full k-points, this state lies 17.2 meV per V below parallel spins. The list leaves out further states, from +3.9 up."]}}